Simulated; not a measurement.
{"formula": "NaPuH2Br8", "space_group": "P-1", "property": "band gap", "method": {"name": "HSE06, without phonons or spin–orbit coupling", "program": "dft", "known_error": "We have no test on such magnets, and in our tests on four magnetic dioxides of actinides HSE06 missed the measured gap by 0.3 eV on average."}, "notes": ["Whether the gap is direct is judged in the zone of the magnetic cell, which is twice as large as the crystal's primitive cell and folds its bands.", "Spin–orbit coupling, which is left out, splits a partly filled f shell, and may change this gap markedly.", "The remaining notes are on the crystal's structure and ground state.", "A partly filled 5f shell has several states in r²SCAN, and a calculation can end in one that is up to 0.1 eV per atom above the lowest, with another gap and another ranking of the magnetic orders.", "r²SCAN puts the filled 5f levels of plutonium too high and the empty ones too low, so the real gap may be much wider than r²SCAN's, as it was by 1.5 to 2 eV in our tests of three dioxides.", "r²SCAN+rVV10 can choose the wrong magnetic order, or give one to a crystal that really has none."], "caution": "The crystal's structure or ground state is in some doubt; see the notes after the results.", "structure": {"cell": {"a": 6.472, "b": 6.731, "c": 8.119, "alpha": 89.64, "beta": 89.58, "gamma": 85.15}, "sites": [["Na", "1a", 0, 0, 0], ["Pu", "1b", 0, 0, 0.5], ["H", "2i", 0.2628, 0.3353, 0.1831], ["Br", "2i", 0.2448, 0.8165, 0.268], ["Br", "2i", 0.2385, 0.304, 0.494], ["Br", "2i", 0.2436, 0.8179, 0.732], ["Br", "2i", 0.2734, 0.3277, 0.0058]], "relaxed_in": "r²SCAN+rVV10", "starting_structure": "a calculated one from the Alexandria database"}, "values": {"band_gap_eV": 1.52, "gap_type": "indirect", "least_direct_gap_eV": 1.56, "band_gap_with_spin_orbit_eV": null}, "ground_state": {"method": "r²SCAN+rVV10", "program": "dft", "energy_above_hull_meV_per_atom": 48, "band_gap_eV": 0.87, "band_gap_with_spin_orbit_eV": 0.93, "magnetic_order": "antiferromagnetic"}, "notes_on_the_results": {"notes": ["HSE06 with spin–orbit coupling isn't set up here for magnets. The change that the coupling makes in r²SCAN+rVV10 would leave a gap of 1.58 eV, but what it does to this partly filled shell there needn't hold in HSE06.", "The remaining notes are on the crystal's structure and ground state.", "The ground state's moments on plutonium are the spins alone, without the orbital moments that spin–orbit coupling brings. The real moments on plutonium, and their order, may be quite different, or they may vanish."]}, "run_times": {"this_property": ["HSE06 single point with band energies, 2 runs (24 atoms, 12 k-points, bands at 7 k-points, spin-polarised): 22 to 29 min each on 32 vCPUs (Intel Xeon).", "PBEsol+U single point, 2 runs (24 atoms, 4 k-points, spin-polarised): 29 to 48 s each on 4 vCPUs (Intel Xeon).", "PBEsol+U search for the lowest filling of the orbitals (24 atoms, 4 k-points, spin-polarised, light settings): 4.5 min on 4 vCPUs (Intel Xeon).", "Together these used 28 vCPU-hours."]}}